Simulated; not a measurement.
{"formula": "Ti2VAl3", "space_group": "Cmmm", "property": "surface energy and work function", "of": {"face": "(0 1 0)", "termination": "TiAl, with VAl at 1.93 Å beneath it as cut"}, "method": {"name": "r²SCAN on a slab", "program": "dft", "known_error": "In our r²SCAN tests on four faces of Fe and Ni, work functions were 0.25 to 1.0 eV too low, and Fe's mean surface energy matched measurement; other magnets' are untested."}, "notes": ["The slab was started in the crystal's magnetic order, and no other was tried at the face.", "The surface stress is rough: in our test on one face of a metal, it went from 0.8 to 1.9 N/m with the mesh and the thickness.", "The moments are sizes, for each element's outermost atoms, however deep those lie. Each is within a sphere whose radius is about 0.4 of its atom's shortest bond, so a change in that bond at the face changes the value by that alone.", "The cut breaks 25.1 Ti–Al (2.86 Å), 12.5 Al–Al (2.80 Å) and 12.5 Ti–Ti (2.86 Å) bonds per nm², for the two new faces together.", "The slab is bare and stoichiometric. A learned potential (PET-OMat) chose its cut and starting positions, from which r²SCAN relaxed it. A reconstruction may have been missed, and no other thickness was tried.", "The remaining notes are on the crystal's structure and ground state.", "r²SCAN can give a metal moments that are too large, or that the real one lacks, and can choose the wrong order."], "values": {"surface_energy_J_per_m2": 1.71, "work_function_eV": 4.15, "tensile_surface_stress_averaged_over_directions_N_per_m": 2.0, "outer_atoms_move_out_from_slab_middle_A": {"Ti": -0.04, "Al": -0.04}, "moment_within_spheres_of_topmost_atoms_μB": {"Ti": 0.98, "V": 1.5}, "their_moment_within_spheres_in_the_crystal_μB": {"Ti": 0.72, "V": 1.54}}, "structure": {"cell": {"a": 3.957, "b": 11.754, "c": 4.031}, "sites": [["Ti", "4i", 0, 0.3378, 0], ["V", "2a", 0, 0, 0], ["Al", "2c", 0.5, 0, 0.5], ["Al", "4j", 0, 0.1657, 0.5]], "relaxed_in": "r²SCAN", "starting_structure": "a calculated one from the Alexandria database", "slab": {"atoms": 24, "thickness_A": 11.8, "surface_cell": {"a": 3.96, "b": 8.06, "gamma": 90.0}}}, "ground_state": {"method": "r²SCAN", "program": "dft", "energy_above_hull_meV_per_atom": 7, "magnetic_order": "antiferromagnetic"}, "run_times": {"this_property": ["The learned potential PET-OMat, first guess at the structure, which DFT may not use (12 atoms): 11 s on 4 vCPUs (AMD EPYC).", "The learned potential PET-OMat, screening and relaxations of candidate slabs, 3 runs (at most 96 atoms): from 40 s (1 face) to 94 s (13 faces) on 16 vCPUs (Intel Xeon), summing to 3.4 min.", "r²SCAN relaxation in a fixed cell, 5 runs (spin-polarised, cell with vacuum): from 17 s (24 atoms, 50 k-points, 4 steps) to 2.0 min (36 atoms, 25 k-points, 5 steps) on 16 vCPUs, summing to 6.1 min.", "r²SCAN single point, 9 runs (spin-polarised): from 17 s (24 atoms, 98 k-points, cell with vacuum) to 5.4 min (36 atoms, 64 k-points, cell with vacuum) on 16 vCPUs, summing to 13 min.", "Together these used 6.1 vCPU-hours.", "These runs were for 5 cuts of its faces together."]}}